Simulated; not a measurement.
{"material": "Hf0.5Zr0.5O2 with Zn on 3.12% of the cation sites and compensating vacancies on 1.56% of the O sites, as a (111) film at +2% biaxial strain", "wanted": "its permittivity, stiffness and piezoelectric constants", "series": ["Hf0.5Zr0.5O2 with 1 X on cation sites and 1 anion vacancy, in a cell of 32 formula units, as a (111) film at +2% strain: the element X changes", "Hf0.5Zr0.5O2 with 1 Zn on cation sites and 1 anion vacancy, in a cell of 32 formula units, as a (111) film: the strain changes"], "method": "Plane-wave PAW DFT in our DFT code, at 0 K, in a neutral periodic cell of 32 formula units, Zr16Hf15ZnO63, with a smooth cutoff centred at 570 eV (510 in HSE06). Structures were searched with the learned potential PET-MAD, and relaxed on the forces of r²SCAN+rVV10. The cations are in one fixed quasi-random arrangement. Vacancies and guest anions are on the lowest sites that a search of each stress-free phase found. The search for the tetragonal phase leans against forms in which Hf and Zr lose their eighth bond, so such a form can lie lower. The film is a bulk cell with no surfaces, whose plane is held at this strain from the same composition's stress-free polar phase (positive is tensile). It can stretch and shear out of that plane. The other phases are clamped to that plane, each in the lowest of the orientations that fit it best. One that wasn't found may last in an orientation that fits less well. Values in r²SCAN, PBEsol and LDA are each relaxed again in that functional, on its own lattice. Gaps are between the last filled and the first empty level on four k-points that include Γ, after a search for lower electronic states, and HSE06's are on the r²SCAN+rVV10 structures. Optical permittivities and Born charges are by perturbation theory, on k-points that our DFT code refines. The ions' harmonic response, the stiffness and the Berry phases are by finite differences on the k-point (¼, ¼, ¼).", "definitions": "Permittivities are relative and at fixed strain, stiffnesses are at fixed field, and piezoelectric constants are the proper ones. All are those of one domain, with no part from moving walls, hopping defects or a change of phase. Axes 1, 2 and 3 are x, y and z, which lie along or near each cell's a, b and c. In the polar phase a is the long axis, and c points along the polarisation as counted from the fluorite structure. The tetragonal phase has a cell like the fluorite's, and its fourfold axis is that of its largest shift, which is usually a. d33f is along the normal of the film, with the plane across it clamped. A mean is a third of the trace. Stiffnesses are the slopes of the stress in the strained state, and C13 is that of σ3. The effective polar frequency is that at which one vibration with all the Born charges' strength would give the ions' part of the permittivity. The shifts are means along axis 3, for a field or a strain along it, and linearity is tested only there. Coordinations are Hoppe's effective ones.", "known_errors": ["Mean errors of r²SCAN+rVV10 against measurements at room temperature, with marks that were set beforehand: monoclinic and polar fluorites' static permittivity, 17% on 4 values (mark 25%); bulk yttria-stabilised zirconia's static permittivity, 21% on 4 values (mark 20%) and 44% on 1 change with doping, which misses; doped tetragonal and cubic films' static permittivity, 41% on 6 values (mark 25%), which misses; yttria-stabilised zirconia's optical permittivity, 9% on 1 value (mark 10%).", "For HfO2 and its alloys alone, the sizes were off by these amounts: static permittivity −31 to +145% (8 values).", "For ZrO2 and its alloys alone, the sizes were off by these amounts: static permittivity −11 to +27% (6 values); optical permittivity +9% (1 value).", "Laboratories differ by up to about half on these permittivities. Stiffnesses, piezoelectric constants, strained films and uncompensated vacancies weren't checked against measurements.", "Against denser k-meshes, in one or two doped cells, the semilocal permittivities, stiffnesses and e33 moved by 0.2% at most, and the shears' e by under 2%, but the one k-point splits tetragonal HfO2's two equal principal values by up to 6%.", "In 16 polar cells VASP, along our DFT code's patterns of shifts, differed on average by 2.9% in the ions' part of ε33, 3.7% in e33 and 0.6% in C33.", "In 3 doped hafnias, the standard deviation between two or three quasi-random arrangements was 0 to 2% in the monoclinic phase's mean static permittivity, 1 to 5% in the polar one's, 18 to 39% in the tetragonal one's and 7 to 43% in e33.", "In 5 doped zirconias, the standard deviation between two or three quasi-random arrangements was 0 to 1% in the monoclinic phase's mean static permittivity, 1 to 10% in the polar one's, 2 to 7% in the tetragonal one's and 3 to 32% in e33."], "doubts": ["Some of these results are doubtful; see the notes after them."], "phases": {"polar orthorhombic (Pca2₁)": {"mean_static_permittivity": {"r²SCAN+rVV10": 25.7, "r²SCAN": 26.6, "PBEsol": 27.2, "LDA": 25.7}, "static_permittivity_normal_to_the_film": {"r²SCAN+rVV10": 24.3, "r²SCAN": 24.8, "PBEsol": 25.6, "LDA": 25.1}, "static_permittivity_11_22_33": {"r²SCAN+rVV10": [21.1, 27.5, 28.4], "r²SCAN": [21.4, 28.9, 29.7], "PBEsol": [22.5, 29.6, 29.4], "LDA": [21.5, 27.8, 27.7]}, "mean_optical_permittivity": {"r²SCAN+rVV10": 4.85, "r²SCAN": 4.82, "PBEsol": 5.27, "LDA": 5.28}, "e33_C_per_m2": {"r²SCAN+rVV10": -1.25, "r²SCAN": -1.28, "PBEsol": -1.2, "LDA": -1.17}, "e31_C_per_m2": {"r²SCAN+rVV10": -2.28, "r²SCAN": -2.87, "PBEsol": -2.22, "LDA": -1.44}, "e32_C_per_m2": {"r²SCAN+rVV10": -1.82, "r²SCAN": -1.91, "PBEsol": -1.75, "LDA": -1.6}, "e15_C_per_m2": {"r²SCAN+rVV10": -0.31, "r²SCAN": -0.43, "PBEsol": -0.32, "LDA": -0.15}, "e24_C_per_m2": {"r²SCAN+rVV10": 0.7, "r²SCAN": 0.64, "PBEsol": 0.73, "LDA": 0.86}, "d33f_pm_per_V": {"r²SCAN+rVV10": 0.22, "r²SCAN": -0.44, "PBEsol": 0.33, "LDA": 2.0}, "C11_C22_C33_GPa": {"r²SCAN+rVV10": [283, 367, 372], "r²SCAN": [245, 362, 367], "PBEsol": [274, 352, 357], "LDA": [317, 374, 376]}, "C23_C13_C12_GPa": {"r²SCAN+rVV10": [115, 77, 100], "r²SCAN": [111, 62, 84], "PBEsol": [112, 78, 99], "LDA": [123, 97, 122]}, "C44_C55_C66_GPa": {"r²SCAN+rVV10": [76, 64, 101], "r²SCAN": [75, 55, 94], "PBEsol": [71, 59, 95], "LDA": [73, 68, 103]}, "gap_eV": {"r²SCAN+rVV10": 3.95, "r²SCAN": 4.02, "PBEsol": 3.54, "LDA": 3.52, "HSE06": 5.12}, "lattice_constants_A": {"r²SCAN+rVV10": [5.297, 5.082, 5.104], "r²SCAN": [5.317, 5.093, 5.118], "PBEsol": [5.289, 5.076, 5.096], "LDA": [5.238, 5.039, 5.053]}, "what_explains_them_in_r²SCAN+rVV10": {"angles_deg": [91.5, 91.4, 91.2], "volume_per_cation_site_A3": 34.32, "density_g_per_cm3": 7.878, "by_element": {"Zn": {"coordination": 5.0, "bond_A": 2.1, "bader_charge_e": 1.36, "mean_born_charge_e": 2.39, "shift_against_O_pm_per_MV_per_cm": 1.07, "shift_against_O_pm_per_percent_of_strain": -2.19}, "Hf": {"coordination": 6.6, "bond_A": 2.137, "bader_charge_e": 2.73, "mean_born_charge_e": 5.22, "shift_against_O_pm_per_MV_per_cm": 0.95, "shift_against_O_pm_per_percent_of_strain": -0.92}, "Zr": {"coordination": 6.5, "bond_A": 2.151, "bader_charge_e": 2.69, "mean_born_charge_e": 5.3, "shift_against_O_pm_per_MV_per_cm": 1.06, "shift_against_O_pm_per_percent_of_strain": -0.96}, "O": {"coordination": 3.3, "bond_A": 2.143, "bader_charge_e": -1.36, "mean_born_charge_e": -2.63}}, "mean_stress_in_the_plane_GPa": 6.7, "anions'_mean_polar_shift_A": 0.248, "vacancies'_and_guest_anions'_sites": [{"what": "anion vacancy", "bonded_sites": ["Hf", "Zn", "Zr"], "nearest_dopant_A": 2.0}], "effective_polar_frequency_per_cm": 281, "ions'_part_of_the_permittivity_33": {"linear": 23.6, "between fields of ±1 MV/cm": 23.7}, "with_the_ions_clamped": {"e33_C_per_m2": 0.58, "C33_GPa": 415}, "ions'_part_of_e33_C_per_m2": {"linear": -1.83, "between strains of ±0.5%": -1.83}}}, "tetragonal (P4₂/nmc)": {"orientation": "It has its fourfold axis at about 55° to the film's normal.", "mean_static_permittivity": {"r²SCAN+rVV10": 35.5, "r²SCAN": 34.6, "PBEsol": 34.1, "LDA": 31.1}, "static_permittivity_normal_to_the_film": {"r²SCAN+rVV10": 30.3, "r²SCAN": 30.2, "PBEsol": 28.3, "LDA": 26.6}, "static_permittivity's_principal_values": {"r²SCAN+rVV10": [20.1, 41.7, 44.8], "r²SCAN": [19.6, 39.1, 45.3], "PBEsol": [21.0, 34.2, 47.1], "LDA": [20.7, 32.4, 40.2]}, "mean_optical_permittivity": {"r²SCAN+rVV10": 4.84, "r²SCAN": 4.81, "PBEsol": 5.27, "LDA": 5.28}, "gap_eV": {"r²SCAN+rVV10": 4.51, "r²SCAN": 4.52, "PBEsol": 4.05, "LDA": 4.04, "HSE06": 5.71}, "lattice_constants_A": {"r²SCAN+rVV10": [5.221, 5.099, 5.087], "r²SCAN": [5.238, 5.112, 5.099], "PBEsol": [5.2, 5.102, 5.08], "LDA": [5.148, 5.06, 5.043]}, "share_of_Hf_and_Zr_with_eight_bonds_of_those_that_vacancies_allow": {"r²SCAN+rVV10": 0.37, "r²SCAN": 0.33, "PBEsol": 0.48, "LDA": 0.59}, "what_explains_them_in_r²SCAN+rVV10": {"angles_deg": [91.5, 92.4, 91.9], "volume_per_cation_site_A3": 33.8, "density_g_per_cm3": 7.999, "by_element": {"Zn": {"coordination": 3.6, "bond_A": 1.967, "bader_charge_e": 1.36, "mean_born_charge_e": 2.32, "shift_against_O_pm_per_MV_per_cm": 2.84}, "Hf": {"coordination": 6.5, "bond_A": 2.127, "bader_charge_e": 2.73, "mean_born_charge_e": 5.21, "shift_against_O_pm_per_MV_per_cm": 1.32}, "Zr": {"coordination": 6.4, "bond_A": 2.144, "bader_charge_e": 2.69, "mean_born_charge_e": 5.32, "shift_against_O_pm_per_MV_per_cm": 1.8}, "O": {"coordination": 3.2, "bond_A": 2.133, "bader_charge_e": -1.36, "mean_born_charge_e": -2.63}}, "mean_stress_in_the_plane_GPa": 2.3, "anions'_mean_tetragonal_shift_along_a_b_c_A": [0.3, 0.03, 0.0], "vacancies'_and_guest_anions'_sites": [{"what": "anion vacancy", "bonded_sites": ["Hf", "Hf", "Zn", "Zr"], "nearest_dopant_A": 2.0}], "effective_polar_frequency_per_cm": 232, "ions'_part_of_the_permittivity_33": {"linear": 38.9, "between fields of ±1 MV/cm": 37.4}}}, "monoclinic (P2₁/c)": {"orientation": "It has its long axis (when stress-free) at about 55° to the film's normal, its twofold axis at about 55° to the film's normal and the normal within its obtuse angle.", "mean_static_permittivity": {"r²SCAN+rVV10": 19.8, "r²SCAN": 20.2, "PBEsol": 20.7, "LDA": 19.7}, "static_permittivity_normal_to_the_film": {"r²SCAN+rVV10": 20.9, "r²SCAN": 21.3, "PBEsol": 21.7, "LDA": 20.6}, "static_permittivity's_principal_values": {"r²SCAN+rVV10": [17.1, 20.7, 21.6], "r²SCAN": [17.1, 21.3, 22.1], "PBEsol": [17.5, 21.9, 22.7], "LDA": [17.0, 20.5, 21.5]}, "mean_optical_permittivity": {"r²SCAN+rVV10": 4.84, "r²SCAN": 4.81, "PBEsol": 5.26, "LDA": 5.27}, "gap_eV": {"r²SCAN+rVV10": 3.96, "r²SCAN": 4.07, "PBEsol": 3.57, "LDA": 3.5, "HSE06": 5.13}, "lattice_constants_A": {"r²SCAN+rVV10": [5.113, 5.318, 4.961], "r²SCAN": [5.134, 5.328, 4.974], "PBEsol": [5.107, 5.315, 4.951], "LDA": [5.056, 5.277, 4.912]}, "what_explains_them_in_r²SCAN+rVV10": {"angles_deg": [90.4, 95.3, 90.6], "volume_per_cation_site_A3": 33.58, "density_g_per_cm3": 8.053, "by_element": {"Zn": {"coordination": 5.6, "bond_A": 2.124, "bader_charge_e": 1.37, "mean_born_charge_e": 2.46, "shift_against_O_pm_per_MV_per_cm": 0.64}, "Hf": {"coordination": 6.7, "bond_A": 2.124, "bader_charge_e": 2.72, "mean_born_charge_e": 5.18, "shift_against_O_pm_per_MV_per_cm": 0.55}, "Zr": {"coordination": 6.6, "bond_A": 2.136, "bader_charge_e": 2.68, "mean_born_charge_e": 5.25, "shift_against_O_pm_per_MV_per_cm": 0.59}, "O": {"coordination": 3.4, "bond_A": 2.127, "bader_charge_e": -1.35, "mean_born_charge_e": -2.61}}, "mean_stress_in_the_plane_GPa": -1.7, "vacancies'_and_guest_anions'_sites": [{"what": "anion vacancy", "bonded_sites": ["Hf", "Zn", "Zr"], "nearest_dopant_A": 2.1}], "effective_polar_frequency_per_cm": 336, "ions'_part_of_the_permittivity_33": {"linear": 15.8, "between fields of ±1 MV/cm": 15.8}}}}, "changes": {"from": "Hf0.5Zr0.5O2 with Zn on 3.12% of the cation sites and compensating vacancies on 1.56% of the O sites, as a (111) film at 0% biaxial strain", "the polar phase's static permittivity normal to the film": {"r²SCAN+rVV10": 1.1, "r²SCAN": 1.0, "PBEsol": 1.1, "LDA": 2.0, "methods_agree_on_the_sign": "yes"}, "the polar phase's e33, in C/m²": {"r²SCAN+rVV10": 0.16, "r²SCAN": -0.03, "PBEsol": 0.14, "LDA": 0.37, "methods_agree_on_the_sign": "no"}, "the polar phase's d33 with its plane clamped, in pm/V": {"r²SCAN+rVV10": 2.22, "r²SCAN": 1.82, "PBEsol": 2.23, "LDA": 3.51, "methods_agree_on_the_sign": "yes"}, "the tetragonal phase's static permittivity normal to the film, with its fourfold axis at about 55° to the film's normal": {"r²SCAN+rVV10": -32.7, "r²SCAN": -48.7, "PBEsol": -42.0, "LDA": -21.8, "methods_agree_on_the_sign": "yes"}}, "r²SCAN+rVV10_structure_of_the_polar_phase": {"cell_A": [[10.593, -0.116, -0.149], [-0.103, 10.162, -0.149], [-0.103, -0.116, 10.206]], "fractional_positions": {"Zn": "0.9657 0.9801 0.9814", "Hf": "0.9835 0.9890 0.5047; 0.0160 0.7608 0.2483; 0.9829 0.4947 0.5029; 0.0153 0.2579 0.7474; 0.7343 0.7584 0.5007; 0.7337 0.2561 0.5008; 0.5158 0.7562 0.7471; 0.5154 0.7581 0.2504; 0.4890 0.4934 0.9988; 0.4823 0.4900 0.4980; 0.5166 0.2587 0.7478; 0.2652 0.9915 0.2541; 0.2338 0.7599 0.0038; 0.2328 0.7584 0.5028; 0.2532 0.2616 0.9896", "Zr": "0.0129 0.7614 0.7545; 0.9855 0.4884 0.9979; 0.0058 0.2621 0.2624; 0.7666 0.9948 0.7498; 0.7734 0.9921 0.2490; 0.7370 0.7583 0.0018; 0.7653 0.4930 0.7511; 0.7667 0.4971 0.2500; 0.7393 0.2553 0.0024; 0.4853 0.9879 0.0012; 0.4836 0.9880 0.5027; 0.5164 0.2561 0.2490; 0.2623 0.9917 0.7573; 0.2651 0.4991 0.7480; 0.2641 0.4942 0.2459; 0.2355 0.2553 0.4996", "O": "0.8557 0.8521 0.8671; 0.8849 0.8569 0.6230; 0.8634 0.8579 0.3757; 0.8847 0.8513 0.1261; 0.9336 0.5915 0.8260; 0.8186 0.5931 0.5726; 0.9336 0.5949 0.3272; 0.8177 0.5899 0.0706; 0.8641 0.3549 0.8741; 0.8862 0.3580 0.6243; 0.8615 0.3579 0.3762; 0.8909 0.3620 0.1277; 0.9311 0.0959 0.8148; 0.8164 0.0914 0.5700; 0.9347 0.0933 0.3334; 0.8428 0.1041 0.0825; 0.6093 0.8916 0.8757; 0.6345 0.8903 0.6252; 0.6129 0.8912 0.3771; 0.6375 0.8948 0.1253; 0.6798 0.6562 0.8211; 0.5695 0.6566 0.5716; 0.6814 0.6592 0.3226; 0.5695 0.6584 0.0765; 0.6145 0.3932 0.8752; 0.6354 0.3913 0.6243; 0.6122 0.3921 0.3767; 0.6396 0.3916 0.1240; 0.6789 0.1567 0.8256; 0.5700 0.1566 0.5754; 0.6840 0.1578 0.3221; 0.5732 0.1545 0.0750; 0.3604 0.8581 0.8774; 0.3840 0.8572 0.6282; 0.3618 0.8559 0.3764; 0.3890 0.8588 0.1270; 0.4338 0.5957 0.8259; 0.3204 0.5942 0.5731; 0.4321 0.5920 0.3222; 0.3176 0.5883 0.0705; 0.3679 0.3616 0.8688; 0.3879 0.3578 0.6220; 0.3590 0.3593 0.3704; 0.3938 0.3594 0.1194; 0.4279 0.1002 0.8313; 0.3171 0.0922 0.5762; 0.4321 0.0937 0.3272; 0.3075 0.0942 0.0769; 0.1115 0.8914 0.8856; 0.1333 0.8936 0.6300; 0.1129 0.8918 0.3824; 0.1445 0.8800 0.1375; 0.1810 0.6594 0.8256; 0.0716 0.6576 0.5772; 0.1831 0.6553 0.3273; 0.0751 0.6454 0.0828; 0.1183 0.3933 0.8758; 0.1361 0.3929 0.6234; 0.1094 0.3957 0.3756; 0.1366 0.3517 0.1224; 0.1772 0.1572 0.8297; 0.0694 0.1582 0.5742; 0.1757 0.1552 0.3191"}}, "notes_on_the_results": {"doubts": ["In every method the tetragonal cell has distorted with the cell's own period, and only 33 to 59% of the Hf and Zr that could have eight bonds keep them. That can halve its permittivity."]}, "run_times": ["one phase's search with PET-MAD, and its r²SCAN+rVV10 relaxations in our DFT code, 6 runs (95 atoms): 557 to 2,485 s each on 4 vCPUs (AMD EPYC).", "one phase's r²SCAN+rVV10 relaxations in our DFT code as a clamped film, with starts and steps from PET-MAD, 3 runs (95 atoms): 184 to 715 s each on 8 vCPUs (AMD EPYC, Intel Xeon).", "r²SCAN+rVV10 relaxations and responses to fields and strains, for 3 phases, in our DFT code (95 atoms): 8,775 s on 16 vCPUs (Intel Xeon).", "the phases relaxed again in r²SCAN, in our DFT code, with steps from PET-MAD (95 atoms): 186 s on 8 vCPUs (AMD EPYC).", "r²SCAN relaxations and responses to fields and strains, for 3 phases, in our DFT code (95 atoms): 5,273 s on 16 vCPUs (Intel Xeon).", "the phases relaxed again in PBEsol, in our DFT code, with steps from PET-MAD (95 atoms): 247 s on 8 vCPUs (AMD EPYC).", "PBEsol relaxations and responses to fields and strains, for 3 phases, in our DFT code (95 atoms): 1,732 s on 16 vCPUs (Intel Xeon).", "the phases relaxed again in LDA, in our DFT code, with steps from PET-MAD (95 atoms): 504 s on 8 vCPUs (Intel Xeon).", "LDA relaxations and responses to fields and strains, for 3 phases, in our DFT code (95 atoms): 2,122 s on 16 vCPUs (Intel Xeon).", "HSE06 single points in our DFT code, with a search for lower electronic states (95 atoms): 29 s on one H100."]}